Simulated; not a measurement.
{"formula": "Cd4ZnSe5", "space_group": "R3m", "property": "point defect", "of": {"defect": "N on Se's site", "site": ["Se", "3a", 0, 0, 0.6485]}, "method": {"name": "HSE06 supercell at one k-point, with the atoms held where r²SCAN+rVV10 left them after a search in PBEsol, and corrected for its size", "program": "VASP 6.6.1, with our DFT code for the band gap and the permittivities, and pydefect 0.10.1 for the correction"}, "notes": ["Charges from +1 to −1 were calculated, in a supercell of 70 atoms whose images lie 11.2 Å apart. There, at one mean-value k-point, away from Γ, VASP relaxed ten defect structures with PBEsol, and then, with r²SCAN+rVV10, the best at each charge that the defect held. A relaxation stops, often at its first step in the second functional, once it is predicted to gain under 4 meV more in the first or 8 meV in the second, and that gain is counted. One that runs out of steps may have up to 50 meV left. The size correction (after Kumagai and Oba) uses a static permittivity of 9.7 to 10.1 by axis. Of three sites it is on the one that is lowest at a charge of −1, by 0.04 and 0.11 eV in PBEsol. Its other charges were started only there, and on another site its levels may differ. Of the five sites that Se has, only three were calculated.", "Only the nearest neighbours are listed, so longer bonds may be left out."], "caution": "Some of these results are doubtful; see the notes after them.", "structure": {"cell": {"a": 4.24, "c": 52.336}, "sites": [["Cd", "3a", 0, 0, 0], ["Cd", "3a", 0, 0, 0.1965], ["Cd", "3a", 0, 0, 0.4018], ["Cd", "3a", 0, 0, 0.5983], ["Zn", "3a", 0, 0, 0.7986], ["Se", "3a", 0, 0, 0.0503], ["Se", "3a", 0, 0, 0.2468], ["Se", "3a", 0, 0, 0.4523], ["Se", "3a", 0, 0, 0.6485], ["Se", "3a", 0, 0, 0.8452]], "relaxed_in": "r²SCAN+rVV10", "starting_structure": "a calculated one from the Alexandria database"}, "values": {"host_band_gap_eV": 1.57, "stable_charges": [0, -1], "transition_levels": [{"charges": "0/-1", "above_valence_band_eV": null, "below_conduction_band_eV": null}]}, "ground_state": {"method": "r²SCAN+rVV10", "program": "our DFT code", "energy_above_hull_meV_per_atom": 18, "magnetic_order": "none"}, "notes_on_the_results": {"notes": ["VASP then ran HSE06 on three of the defect's structures and on the perfect cell, with the atoms held. Those are the states that were stable in r²SCAN or might become so, and the hybrid hasn't tested any other charge. The valence-band top is the perfect cell's highest level, moved by r²SCAN's step from its k-point to the true top, and the gap of 1.6 eV is HSE06's by our DFT code.", "A carrier that is widely spread in r²SCAN isn't shown to be localised in the hybrid. In so small a cell its exchange with itself and the size correction then make its level too deep, so that isn't settled. In our tests such acceptors came out 0.15 to 0.35 eV deeper than measured.", "As the Fermi level rises through the gap, the defect's charge goes from 0 to −1. (0/−1) isn't settled, and came out 0.21 eV above the valence-band top and 1.36 eV below the conduction-band bottom. No positive state was found to be stable in the gap (though the crossing (+1/0) lies only 0.17 eV inside the valence band).", "Counting from the valence-band top, the study from r²SCAN+rVV10's energies, in the same gap, has (0/−1) not settled.", "At a charge of −1, it has 4 Cd at 2.16 Å, where Se had 4 Cd at 2.63 Å. At a charge of 0, with one unpaired electron, it has 4 Cd at 2.17 Å, where Se had 4 Cd at 2.63 Å.", "At a charge of 0 the structure wasn't relaxed in the hybrid, and may spread the hole too far in so polar a crystal, so its level may be deeper.", "The remaining notes are on the crystal's structure and ground state.", "At its size, the gap in r²SCAN+rVV10 is typically 20 to 40% too narrow, by our tests, and can be under half the real one."], "on_the_method": {"known_error": "Only two deep acceptors' levels were checked, which were 0.06 and 0.13 eV deeper than measured."}}, "run_times": {"this_property": ["Our DFT code, r²SCAN single point, 2 runs (10 atoms): 15 s (49 k-points) and 31 s (169 k-points) on 4 vCPUs (AMD EPYC).", "Our DFT code, r²SCAN single point with band energies, 2 runs (10 atoms, 49 k-points): 15 s (bands at 3 k-points) and 25 s (bands at 28 k-points) on 4 vCPUs (AMD EPYC).", "Our DFT code, HSE06 single point (10 atoms, 64 k-points): 83 s on 16 vCPUs (Intel Xeon).", "Our DFT code, r²SCAN single point with band energies (10 atoms, 100 k-points, bands at 4 k-points): 15 s on 4 vCPUs (Intel Xeon 6975P-C).", "Our DFT code, r²SCAN DFPT Γ-point phonons, permittivity and Born charges with their ground state (10 atoms, 100 k-points, 200-point k-mesh for the density and further k-points of its own for the field's response): 6.9 min on 4 vCPUs (Intel Xeon Platinum 8488C).", "pydefect, finite-size charge corrections, 19 runs: 2 to 4 s each on 4 vCPUs, summing to 43 s.", "Its runs, timed or not, include those on the perfect crystal, and the semilocal search for the defect's structures."]}}